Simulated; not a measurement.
{"formula": "FeRuAl2", "space_group": "P4/mmm", "property": "magnetocrystalline anisotropy and orbital moments", "method": {"name": "r²SCAN with spin–orbit coupling, in the projected form, by second variation, summed by tetrahedra", "program": "dft", "known_error": "On 20 ferromagnetic metals in our tests, given their measured structures and orders, it had the measured easy direction for 16 and the anisotropy constant within a factor of two for 10, but another order can reverse its sign. r²SCAN has no unique form for spins that can tilt. On 60 random magnets with small cells, in the DFT code but with smearing, older PAW data and coarser k-meshes, the spin–orbit part in its multicollinear form, which we trust less, differed from the projected form's by a median of 21%, and had the other sign for 6. In the projected form, second variation came within 10% of self-consistent runs for 56 of the 58 of those that had both."}, "notes": ["The anisotropy is for 0 K, and includes the dipolar energy. We haven't tested the orbital moments against measurements.", "The remaining notes are on the crystal's structure and ground state.", "r²SCAN puts the magnetic metals Cr, Fe and Co too low in energy beside many of their compounds, so one that has been made can seem unstable, most of all where that element is among its competing phases.", "r²SCAN can give a metal moments that are too large, or that the real one lacks, and can choose the wrong order."], "caution": "The crystal's structure or ground state is in some doubt; see the notes after the results.", "structure": {"cell": {"a": 4.193, "c": 2.931}, "sites": [["Fe", "1a", 0, 0, 0], ["Ru", "1c", 0.5, 0.5, 0], ["Al", "2e", 0, 0.5, 0.5]], "relaxed_in": "r²SCAN", "starting_structure": "a calculated one from the Alexandria database"}, "values": {"anisotropy_constant_MJ_per_m3": 1.46, "anisotropy_energy_meV_per_magnetic_atom": 0.47, "easy_axis": "a", "hard_axis": "c", "direction_is_clear_of_the_k_point_error": true, "orbital_moments_μB": {"spins along a": {"Fe": 0.091, "Al": 0.003}, "spins along b": {"Fe": 0.077, "Al": -0.003}}}, "ground_state": {"method": "r²SCAN", "program": "dft", "energy_above_hull_meV_per_atom": 109, "magnetic_order": "antiferromagnetic"}, "notes_on_the_results": {"notes": ["In the calculated order, spins are parallel out to 2.93 Å, and opposed in half of the Fe–Fe pairs at 4.19 Å and in half at 5.12 Å. The real crystal's pattern can be another.", "Spin–orbit coupling is added to the collinear state by second variation. In r²SCAN the spin moments within atomic spheres are Fe ±2.21; Al ±0.04 and 0.00 μB.", "The easiest direction is a. Spins along b cost 0.47 meV per magnetic atom more, and along c, the hardest, 0.70. The barrier between the first two is K = 1.46 MJ/m³, to within about 0.05 from the k-points and how they are summed. The order has less symmetry than the crystal, and this is for the domain whose spins are reversed by the shortest step along b and kept by that along a.", "In meV per magnetic atom, the energy along b less that along a is made of +0.45 from spin–orbit coupling in second variation with smearing, −0.01 from removing the smearing and +0.03 from the dipolar fields between the atoms (without a sample's shape). Half the change in each element's spin–orbit energy is Fe +0.19, Ru +0.27, Al +0.00. That splits what two elements cause together equally between them, and would add up to the first part if second order were exact.", "Orbital moments are means over a site's atoms, projected on orthogonalised (Löwdin) atomic orbitals, in second variation, and positive where parallel to the atom's spin.", "The dipolar part is summed over the spin density of the run without spin–orbit coupling. It leaves out each atom's field on itself, taking an atom to be all the points that lie nearest to it.", "In its projected form, r²SCAN sees the spin density only along the direction that is being tested, so a tilt of the spins away from that direction has no exchange field.", "The finest k-mesh has 3,888 points. The directions' energies are summed on it by tetrahedra, which have no smearing but converge more slowly with the k-mesh. The density, the spin and orbital moments and the elements' shares have a Gaussian smearing of 0.1 eV. The PAW data and the cutoff, of 561 eV, are the defaults of the DFT code.", "The remaining notes are on the crystal's structure and ground state.", "In its magnetic order, a distortion strains the crystal by up to 0.3%, which is averaged out in the structure that is given."]}, "run_times": {"this_property": ["r²SCAN single point (8 atoms, 486 k-points, spin-polarised): 24 s on 4 vCPUs (Intel Xeon).", "NumPy and SciPy, dipolar sum over the spin density: 3 s on 4 vCPUs (Intel Xeon).", "r²SCAN single point with force-theorem magnetic anisotropy, continued from the converged state (8 atoms, 486 k-points, 3,888-point k-mesh for the non-self-consistent bands, spin-polarised): 3.3 min on 4 vCPUs (Intel Xeon).", "Together these used 15 vCPU-minutes."]}}